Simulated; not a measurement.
{"step": "Al(CH3)2* + ZrCl4* → Al(CH3)2Cl* + ZrCl3*", "face": "D0₂₃-ZrAl₃(110)", "about": "Part of a network of reactions for the thermal atomic layer deposition of ZrAl3 on itself. The slab was cut from the crystal at rev-vdW-DF2's lattice (a = 4.007, c = 17.296 Å), and is 8.6 Å thick, with its lowest 57% of atoms held and Al outermost. In rev-vdW-DF2 it had the lowest surface energy of 26 endings of 5 low-index faces that aren't polar, each in its smallest cell, at chemical potentials midway between those of the film's equilibria with its two neighbouring solids. In rev-vdW-DF2's tests of this slab with Cl, CO and an adatom, a finer k-mesh than the energies' moved an energy of adsorption by up to 0.03 eV (1.9%), a wider cell (where the site was the same) by 0.01 eV (0.7%), and more held layers by 0.05 eV (3.6%), where the percentages are of those energies' mean size. The film is taken to be this form of the crystal, though it may grow in another, or be amorphous.", "method": "Plane-wave PAW DFT in our DFT code. rev-vdW-DF2 made the structures and vibrations, from starts that learned potentials proposed, and r²SCAN+rVV10, optB88-vdW and RPBE are single points on those structures. optB88-vdW is close kin to rev-vdW-DF2, so their agreement shows little, and RPBE has no dispersion, so it binds large fragments too weakly. A star marks what is adsorbed. Each fragment is alone in its cell on a clean face, where a film that grows is crowded and rough. Energies are electronic, with no zero-point energy unless they say so. The slab is Al66Zr18, with its lowest 48 atoms held, in a cell of 1.47 nm² by 25 Å, with a dipole correction. Its k-mesh is 2×2 shifted for structures and 3×3 shifted for energies, which are extrapolated from a Gaussian smearing of 0.2 eV. Each energy had a search for lower electronic states. rev-vdW-DF2's also tested for a magnet, and the other methods have spin only where it found one. Wavenumbers are with the slab held still, so by the reduced mass the stretch of a bond to one of its atoms is too low, by up to about half where that atom is much the lighter. Reactants and products are each at their lowest found, and apart, from runs that aren't among those timed here. For a metal complex that any cycle doses, a whole silane, H2, O2, O3 and N2O, that is only among the forms in which it lands from the gas. Atoms count as bonded within 1.22 times the sum of their covalent radii plus 0.1 Å, and hollows of different stacking aren't told apart.", "search": "The learned potential PET-MAD began 18 scans and 40 guesses with the bonds half made, and refined the lowest, which it also tried at 24 other places. Another learned potential climbed from 32 copies of the lowest tops. DFT tried 3 of the lowest paths, and a lower one may exist. Moves between sites and conformers are taken to be faster than the step. One calculator jumped between all these structures, which is the likely cause of any warning on its trajectory's energy.", "known_errors": ["Against 15 barriers of small molecules on Ru, Rh, Ir and NiAl, derived from measurements (three are those of functionals that match molecular beams, one of them RPBE), the mean absolute error was 0.41 eV (46% of the mean size) in rev-vdW-DF2, 0.50 (55%) in r²SCAN+rVV10, 0.35 (39%) in optB88-vdW and 0.16 (18%) in RPBE. On average rev-vdW-DF2 put the 7 from the gas 0.56 eV (77%) too low, the 5 splittings on the surface 0.29 eV (31%) too low and the 3 recombinations 0.28 eV (22%) too high. In rev-vdW-DF2, 29 differences between them of over 0.2 eV (0.87 on average) were 58% off, and 86% had the right sign. So rev-vdW-DF2 missed our pass mark (0.2 eV and 25%, with differences under 50% off and 85% right in sign). RPBE met it. Trends between faces are barely tested. No measured case had a halogen, a precursor or a large ligand, or was on Mo or a silicide.", "In all 26 whole reactions that were checked against tabulated enthalpies (of metal halides, carbonyls and RuO₄), all four methods put the way from the gaseous precursor to the film too far uphill, by a mean 1.6 to 1.9 eV a molecule (47% to 57% of the mean size). Their spread doesn't show this error, and how it's shared among the steps is unknown.", "A random 162 steps were searched again on PET-MAD alone, about three times as hard and from another seed. In rev-vdW-DF2 its top was over 0.1 eV lower (about 14% of a typical barrier) in 24, and that much higher in 11. Only 10 of the lower ones were converged saddles that lead to the products, and those were at most 0.5 eV lower.", "As a test of the program alone, VASP made r²SCAN+rVV10 single points on the same structures for 1099 steps of smaller fragments without spin. Its barriers differed from our DFT code's by a mean 0.004 eV (0.6% of their mean size), and by at most 0.03."], "outcome": "The top is a saddle that was converged on DFT's forces, with a negative curvature along its mode. DFT relaxations from its two sides gave the structures before and after it. Those could stop at 0.05 eV/Å, so either may be a shelf and no true minimum.", "top_above_the_reactants_eV": {"rev-vdW-DF2": 0.84, "r²SCAN+rVV10": 0.95, "optB88-vdW": 0.82, "RPBE": 0.94, "range": "0.13 eV, 15% of their mean size (0.13 eV without RPBE)"}, "reaction_energy_eV": {"rev-vdW-DF2": 0.45, "r²SCAN+rVV10": 0.51, "optB88-vdW": 0.44, "RPBE": 0.41, "range": "0.10 eV, 22% of their mean size (0.07 eV without RPBE)", "signs": "agree"}, "rates": {"about": "By transition-state theory, at kT/h over the highest in free energy of the top and the two sides, with no tunnelling, diffusion or count of equivalent paths. Where two fragments meet, a constant is per site, and is to be multiplied by both coverages. The adsorbate's atoms vibrate harmonically on a rigid slab, with imaginary modes and those under 50 cm⁻¹ raised to that, which understates the entropy of what is loosely bound.", "°C": [200, 300, 400], "forward": {"rev-vdW-DF2_zero_point_change_to_the_top_eV": -0.01, "rev-vdW-DF2_prefactor_over_the_top_at_300_°C_per_s": "3.7e+12", "log10_rate_constant_per_s": {"rev-vdW-DF2": [3.7, 5.3, 6.4], "r²SCAN+rVV10": [2.6, 4.3, 5.6], "optB88-vdW": [4.0, 5.5, 6.5], "RPBE": [2.6, 4.4, 5.6], "range": [1.4, 1.2, 0.9], "range_without_RPBE": [1.4, 1.2, 0.9]}}, "backward": {"rev-vdW-DF2_zero_point_change_to_the_top_eV": -0.01, "rev-vdW-DF2_prefactor_over_the_top_at_300_°C_per_s": "1.9e+12", "log10_rate_constant_per_s": {"rev-vdW-DF2": [8.2, 8.9, 9.4], "r²SCAN+rVV10": [7.7, 8.5, 9.1], "optB88-vdW": [8.3, 9.0, 9.5], "RPBE": [6.7, 7.7, 8.4], "range": [1.6, 1.3, 1.1], "range_without_RPBE": [0.6, 0.5, 0.4]}}}, "in_rev-vdW-DF2": {"apart": {"Al(CH3)2*": "Al to 3 Al and 1 Zr; C to 1 Al", "ZrCl4*": "Zr to 4 Al and 1 Zr; Cl to 1 Al (×4)", "Al(CH3)2Cl*": "Al to 3 Al and 1 Zr; C to 1 Al; Cl to 1 Al", "ZrCl3*": "Zr to 4 Al and 1 Zr; Cl to 1 Al (×3)"}, "along_the_path": {"before": {"eV_against_the_top_on_the_structures_mesh": -0.86, "parting_Zr10–Cl14_Å": 2.51, "forming_Al1–Cl14_Å": 4.61, "bonded": "Al to 3 Al and 1 Zr; C to 1 Al; Zr to 4 Al and 1 Zr; Cl to 1 Al (×4)"}, "top": {"eV_against_the_top_on_the_structures_mesh": 0.0, "parting_Zr10–Cl14_Å": 3.25, "forming_Al1–Cl14_Å": 2.73, "bonded": "Al to 3 Al and 1 Zr; C to 1 Al; Zr to 4 Al and 1 Zr; Cl to 1 Al (×4)"}, "after": {"eV_against_the_top_on_the_structures_mesh": -0.23, "parting_Zr10–Cl14_Å": 4.52, "forming_Al1–Cl14_Å": 2.39, "bonded": "Al to 2 Al and 1 Zr; C to 1 Al; Zr to 4 Al and 1 Zr; Cl to 1 Al (×4)"}}, "at_the_top": {"bonds_to_the_slab_Å": {"Al1–Al(s)": [2.69, 2.93, 3.14], "Al1–Zr(s)": [2.85], "C2–Al(s)": [2.15], "Zr10–Al(s)": [2.96, 3.03, 3.25, 3.35], "Zr10–Zr(s)": [3.02], "Cl11–Al(s)": [2.48], "Cl12–Al(s)": [2.42], "Cl13–Al(s)": [2.42], "Cl14–Al(s)": [2.5]}, "own_bonds_Å": {"Al1–C2": 2.28, "Al1–C6": 1.97, "Zr10–Cl11": 2.51, "Zr10–Cl12": 2.55, "Zr10–Cl13": 2.52, "Al1–Cl14": 2.73}, "bader_charge_e": -2.01, "bader_charges_e": {"Al1": 1.21, "C2": -0.9, "C6": -0.7, "Zr10": 1.41, "Cl11": -0.75, "Cl12": -0.76, "Cl13": -0.76, "Cl14": -0.83}, "work_function_eV": {"clean": 4.21, "with_it": 4.34}, "d_band_centre_of_the_bonded_atoms_when_clean_eV": 1.24, "largest_move_of_a_slab_atom_Å": 0.24, "wavenumbers_cm-1": "94i 45 56 63 81 87 95 109 117 126 131 132 136 143 146 151 169 179 193 218 242 264 269 294 377 527 604 623 638 667 1175 1194 1379 1385 1393 1399 2904 2915 2951 2987 3001 3005", "structure_Å": "Al1 0.00 0.00 1.34; C2 2.12 -0.40 2.07; H3 3.09 -0.94 2.01; H4 1.53 -1.05 2.75; H5 2.33 0.55 2.59; C6 -0.64 0.81 3.02; H7 -0.29 0.26 3.91; H8 -0.30 1.85 3.11; H9 -1.74 0.82 3.05; Zr10 -3.79 -3.69 1.52; Cl11 -3.42 -6.06 2.25; Cl12 -6.18 -4.00 2.36; Cl13 -4.15 -1.32 2.28; Cl14 -0.82 -2.50 2.07; Zr(s) -0.38 0.17 -1.48; Al(s) -0.87 2.69 -0.02; Al(s) 2.26 -0.38 -0.07; Al(s) 0.14 -2.46 -0.24; Zr(s) -4.34 -3.83 -1.45; Al(s) -4.90 -1.33 -0.03; Al(s) -6.81 -3.39 0.10; Al(s) -1.70 -4.49 -0.42; Al(s) -3.75 -6.46 -0.17"}}, "run_times": ["a search for a fragment's poses with the learned potential PET-MAD (93 atoms): 835 s on 16 vCPUs (Intel Xeon).", "a search for a step's saddles with the learned potential PET-MAD (98 atoms): 2,574 s on 16 vCPUs (AMD EPYC).", "rev-vdW-DF2 search for a saddle and its ends in our DFT code, with the learned potential PET-MAD choosing the steps (98 atoms): 2,186 s on 16 vCPUs (Intel Xeon).", "rev-vdW-DF2 relaxation of a slab in our DFT code (84 atoms): 34 s on 16 vCPUs (Intel Xeon).", "rev-vdW-DF2 single point on a slab in our DFT code, with a search for lower electronic states, 3 runs (84 to 98 atoms): 63 to 407 s each on 16 vCPUs (AMD EPYC, Intel Xeon).", "r²SCAN+rVV10 single point on a slab in our DFT code, with a search for lower electronic states, 2 runs (84 to 98 atoms): 99 to 475 s each on 16 vCPUs (AMD EPYC, Intel Xeon).", "optB88-vdW single point on a slab in our DFT code, with a search for lower electronic states, 2 runs (84 to 98 atoms): 56 to 111 s each on 16 vCPUs (AMD EPYC, Intel Xeon).", "RPBE single point on a slab in our DFT code, with a search for lower electronic states, 2 runs (84 to 98 atoms): 31 to 36 s each on 16 vCPUs (AMD EPYC).", "searches for saddles and their ends with a learned potential, and not DFT (98 atoms): 24 s on one shared H100.", "rev-vdW-DF2 force constants of an adsorbate by finite differences in our DFT code, 3 runs (98 atoms): 300 to 774 s each on 16 vCPUs (AMD EPYC)."]}